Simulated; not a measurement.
{"material": "amorphous SiO₂/largely crystalline HfO₂ with an oxide layer of 50% Tm and 50% Zr", "family": "dipole layers between amorphous silica and largely crystalline hafnia", "design": {"dopant": "Tm", "codopant": "Zr", "share": 50}, "added_cations_1e14_per_cm2": {"Tm": 3.63, "Zr": 3.63}, "method": "Learned potentials made this structure. NEP89 quenched the two films, and PET-MAD relaxed them, and then, with every mass set to 25 u, melted the middle of the stack at 5000 K, held it at 3200 K for 4.5 ps, cooled it to 1400 K in 9 ps and then to 100 K, and relaxed it. r²SCAN in our DFT code at 500 eV (PAW, Γ point, dipole correction) then relaxed it for up to 12 steps, towards 0.12 eV/Å. Atoms tagged 0 stayed where the potentials put them, and those tagged 2 moved as one body. The undoped stacks' and crystalline oxides' values were calculated beforehand in our DFT code, with the same PAW files. A threshold shift is the vacuum step of a blank, which is the same stack with a layer of HfO₂, less this stack's. The learned potential is poor for open 4f shells, so it melted Lu in place of Tm, and only the DFT relaxation tells the two apart. There Tm is trivalent, with its 4f electrons held in the core, so their levels are left out of the gap.", "check_against_measurements": "This method missed its check: for six elements, differences between mean shifts were 0.32 V off, where 0.25 was allowed and predicting no change gives 0.44. That supports a large change's direction, and not its size. The other quantities are unchecked. No measured shift was compared for Tm. No measured shift was compared for Zr.", "limits": "There is no silicon channel, gate metal or fixed charge, and the layer was put at the interface by hand. The potentials have no explicit long-range electrostatics. PET-MAD's energies favour large dipoles more than r²SCAN's do, so it probably exaggerates differences between layers. The slab's free faces can set its gap. The melt's height is fixed by an assumed volume for each oxide, which the added thickness mostly repeats.", "note": "This is one small glass. Its step scatters from glass to glass by 0.6 to 1.2 V, depending on the layer, so only the mean of many is a prediction. A state's shares are as our DFT code divides it among the atoms, and another division would give other shares.", "caution": "Some of these results are doubtful; see the notes after them.", "zero_of_the_shifts": "The blank only adds HfO₂ to HfO₂, which should shift nothing, yet its vacuum step lies 0.26 ± 0.05 V from that of the stack with no layer, for an unknown cause. So the zero of these shifts is unsure by about that much, and those from the blank were mostly more negative than the measured ones. This layer's mean shift is negative from the blank and positive from the stack with no layer, so the calculation doesn't show which way it moves a threshold.", "threshold_shift_of_all_cells_V": {"mean": -0.135, "standard_error": 0.071, "cells": 128, "mean_from_the_stack_with_no_layer": 0.13}, "r2SCAN": {"vacuum_step_hafnia_less_silica_eV": -1.318, "slab_gap_eV": 4.41, "highest_filled_state_shares": {"O": 0.95, "Si": 0.03, "Hf": 0.01, "Zr": 0.0, "Tm": 0.01}, "lowest_empty_state_shares": {"O": 0.39, "Si": 0.0, "Hf": 0.59, "Zr": 0.01, "Tm": 0.0}, "threshold_shift_V": -0.299, "largest_force_left_eV_per_angstrom": 0.054, "dopants": {"Tm": {"effective_coordination_number": 5.2, "oxygen_bond_angstrom": 2.199, "share_of_its_oxygens_on_Si": 0.7, "share_of_its_oxygens_on_Hf": 0.35}, "Zr": {"effective_coordination_number": 4.98, "oxygen_bond_angstrom": 2.066, "share_of_its_oxygens_on_Si": 0.37, "share_of_its_oxygens_on_Hf": 0.53}}, "Si_O_Si_bridges": 40, "oxygens_on_one_Si": 15, "O_O_bonds": 0}, "structure_from_the_learned_potentials": {"cell_angstrom": [10.5, 10.5, 29.0], "elements": "O O O O Si O Si O O O O O Si O O Si Si Si O Si Si O O O Si O Si O O Si O O O Si O O O O O Si Si O O Si O O O O O Si Si O O O O O O Si Si O Si O O O Si Si O O Si O O Si O O Hf Hf O O O O O O O O O Hf Hf O Hf O Hf Hf Hf Hf O O Hf O Hf O O O O O O O O Hf Hf O Hf Hf Hf O O O Hf O O O O O O Hf O Hf O O O O O O Hf Hf O O O Hf O O O O Hf Hf Zr O O O O Zr Tm O O O O Tm O Zr Tm Tm O Zr O O O O", "tags": "1011000011011110101110010000111011011111000100010111010000001110010100101121121211222112121112222122121112122222112222212112111112122121111222121111111111111111111111", "positions_angstrom": [[1.935, 5.515, 9.928], [8.443, 6.073, 7.748], [8.074, 5.031, 13.055], [6.873, 1.329, 14.006], [9.724, 2.888, 8.229], [2.887, 0.908, 7.934], [4.263, 3.494, 6.902], [10.034, 6.24, 5.738], [10.334, 8.957, 12.698], [0.601, 1.449, 11.654], [4.219, 4.968, 6.235], [10.021, 6.568, 10.08], [3.667, 1.718, 9.121], [4.336, 6.402, 10.764], [0.508, 5.514, 12.362], [7.697, 0.242, 5.759], [2.184, 1.181, 11.896], [8.454, 5.959, 6.115], [2.374, 0.13, 18.063], [2.3, 6.03, 14.932], [7.715, 7.616, 15.51], [3.634, 6.554, 8.097], [2.22, 6.694, 5.932], [9.419, 1.868, 9.483], [1.938, 1.7, 6.847], [7.77, 4.581, 5.525], [6.352, 8.117, 6.019], [4.83, 7.526, 5.874], [7.855, 5.069, 10.268], [7.027, 1.516, 12.409], [9.428, 3.424, 11.569], [3.028, 2.708, 6.146], [8.914, 8.73, 8.793], [9.009, 5.579, 9.223], [8.655, 2.882, 7.042], [6.847, 3.042, 11.825], [2.208, 10.008, 12.016], [3.38, 6.698, 13.889], [2.913, 1.757, 10.558], [9.632, 1.899, 11.111], [7.491, 9.409, 8.402], [9.236, 10.458, 5.316], [0.541, 7.594, 7.833], [0.93, 9.075, 11.579], [6.641, 9.567, 5.287], [3.904, 3.24, 8.494], [10.012, 4.357, 8.864], [6.89, 9.795, 9.814], [6.643, 8.289, 7.602], [3.372, 6.118, 9.599], [7.992, 4.218, 11.706], [0.59, 9.461, 10.057], [7.672, 0.173, 7.393], [1.676, 7.606, 11.354], [0.144, 10.117, 7.6], [0.609, 8.67, 5.432], [5.844, 3.1, 6.731], [0.024, 8.908, 8.681], [0.727, 7.261, 6.233], [7.322, 1.73, 5.207], [0.826, 6.174, 10.994], [2.895, 1.657, 13.278], [1.854, 4.501, 14.641], [1.306, 0.767, 5.675], [0.179, 10.134, 5.97], [5.512, 10.382, 10.396], [0.671, 2.4, 7.648], [4.333, 9.174, 13.848], [3.73, 6.478, 6.499], [7.495, 7.1, 5.473], [5.093, 1.032, 9.315], [7.357, 3.101, 6.113], [7.927, 6.794, 18.703], [7.474, 1.858, 19.746], [7.385, 7.158, 23.365], [1.208, 3.634, 19.655], [10.218, 8.875, 20.152], [8.533, 1.908, 23.793], [5.528, 3.878, 14.969], [8.859, 3.66, 21.98], [4.93, 2.026, 19.942], [10.429, 7.187, 18.178], [3.282, 5.404, 23.79], [0.885, 3.655, 21.787], [0.846, 8.908, 23.746], [3.562, 1.751, 18.211], [1.047, 0.162, 19.674], [8.534, 8.906, 23.793], [6.243, 3.592, 19.645], [6.133, 3.66, 21.78], [3.631, 8.962, 18.432], [6.861, 4.221, 16.29], [1.201, 7.152, 19.719], [7.385, 3.658, 23.366], [3.288, 8.912, 23.789], [6.092, 8.91, 23.734], [4.724, 8.91, 22.26], [2.353, 5.374, 19.868], [9.976, 8.909, 22.271], [3.288, 1.909, 23.789], [7.873, 4.094, 18.609], [3.604, 3.658, 21.972], [10.208, 1.932, 20.14], [3.607, 1.67, 16.07], [2.224, 8.973, 19.966], [3.609, 7.159, 21.98], [5.843, 0.61, 11.798], [4.724, 1.91, 22.259], [7.388, 0.157, 23.366], [0.844, 1.91, 23.748], [9.976, 1.909, 22.272], [2.138, 3.657, 23.37], [6.348, 0.155, 19.567], [3.714, 9.049, 16.384], [8.857, 7.161, 21.975], [6.088, 5.409, 23.737], [2.138, 7.158, 23.37], [6.135, 7.157, 21.778], [0.887, 7.161, 21.786], [5.207, 5.422, 20.041], [3.608, 0.161, 21.973], [2.751, 3.655, 18.089], [4.961, 8.93, 20.103], [2.142, 0.158, 23.371], [2.238, 1.865, 19.831], [6.261, 7.281, 19.658], [10.393, 3.533, 18.095], [10.098, 0.149, 18.24], [4.956, 0.179, 18.155], [0.84, 5.413, 23.738], [8.725, 7.348, 14.264], [8.53, 5.411, 23.789], [4.722, 5.408, 22.262], [3.701, 5.484, 18.26], [6.092, 1.911, 23.733], [7.47, 8.975, 19.865], [10.286, 5.354, 20.081], [9.364, 5.415, 18.115], [7.656, 0.004, 17.857], [8.861, 0.158, 21.98], [0.886, 0.157, 21.79], [6.136, 0.158, 21.78], [8.983, 8.819, 18.495], [9.972, 5.412, 22.265], [10.284, 8.805, 14.725], [2.599, 7.211, 18.25], [8.856, 8.232, 16.517], [8.886, 5.005, 16.169], [8.495, 1.006, 11.852], [8.961, 1.941, 18.362], [3.574, 3.244, 14.667], [7.746, 2.327, 16.586], [6.666, 8.881, 15.356], [1.41, 9.874, 14.938], [0.92, 6.928, 15.025], [3.763, 8.062, 12.134], [5.39, 4.055, 17.806], [7.463, 0.397, 15.674], [4.789, 7.545, 15.435], [9.822, 5.442, 14.137], [3.375, 5.874, 16.219], [3.234, 10.397, 14.963], [4.433, 9.252, 10.59], [9.189, 10.469, 15.081], [6.689, 6.383, 15.834], [5.087, 7.276, 18.039]]}, "structure_after_r2SCAN": {"cell_angstrom": [10.5, 10.5, 29.0], "elements": "O O O O Si O Si O O O O O Si O O Si Si Si O Si Si O O O Si O Si O O Si O O O Si O O O O O Si Si O O Si O O O O O Si Si O O O O O O Si Si O Si O O O Si Si O O Si O O Si O O Hf Hf O O O O O O O O O Hf Hf O Hf O Hf Hf Hf Hf O O Hf O Hf O O O O O O O O Hf Hf O Hf Hf Hf O O O Hf O O O O O O Hf O Hf O O O O O O Hf Hf O O O Hf O O O O Hf Hf Zr O O O O Zr Tm O O O O Tm O Zr Tm Tm O Zr O O O O", "tags": "1011000011011110101110010000111011011111000100010111010000001110010100101121121211222112121112222122121112122222112222212112111112122121111222121111111111111111111111", "positions_angstrom": [[1.961, 5.541, 9.915], [8.443, 6.073, 7.748], [8.073, 5.108, 13.045], [6.724, 1.497, 13.929], [9.724, 2.888, 8.229], [2.887, 0.908, 7.934], [4.263, 3.494, 6.902], [10.034, 6.24, 5.738], [10.315, 9.061, 12.605], [0.566, 1.504, 11.615], [4.219, 4.968, 6.235], [10.047, 6.612, 10.037], [3.68, 1.725, 9.093], [4.352, 6.448, 10.761], [0.534, 5.533, 12.291], [7.697, 0.242, 5.759], [2.151, 1.254, 11.835], [8.454, 5.959, 6.115], [2.37, 0.437, 17.899], [2.277, 6.236, 14.846], [7.722, 7.825, 15.36], [3.634, 6.554, 8.097], [2.22, 6.694, 5.932], [9.387, 1.885, 9.479], [1.938, 1.7, 6.847], [7.77, 4.581, 5.525], [6.352, 8.117, 6.019], [4.83, 7.526, 5.874], [7.863, 5.154, 10.261], [6.949, 1.624, 12.338], [9.394, 3.482, 11.551], [3.028, 2.708, 6.146], [8.914, 8.734, 8.8], [9.029, 5.601, 9.212], [8.655, 2.882, 7.042], [6.804, 3.151, 11.756], [2.217, 10.084, 11.965], [3.369, 6.836, 13.784], [2.913, 1.792, 10.512], [9.586, 1.954, 11.102], [7.491, 9.409, 8.402], [9.236, 10.458, 5.316], [0.541, 7.594, 7.833], [0.947, 9.137, 11.53], [6.641, 9.567, 5.287], [3.904, 3.24, 8.494], [10.012, 4.357, 8.864], [6.9, 9.811, 9.814], [6.643, 8.289, 7.602], [3.4, 6.131, 9.599], [7.976, 4.302, 11.691], [0.63, 9.511, 10.01], [7.672, 0.173, 7.393], [1.684, 7.663, 11.32], [0.144, 10.117, 7.6], [0.609, 8.67, 5.432], [5.844, 3.1, 6.731], [0.024, 8.908, 8.681], [0.727, 7.261, 6.233], [7.322, 1.73, 5.207], [0.85, 6.229, 10.947], [2.854, 1.8, 13.19], [1.778, 4.716, 14.599], [1.306, 0.767, 5.675], [0.179, 10.134, 5.97], [5.512, 10.434, 10.32], [0.671, 2.4, 7.648], [4.341, 9.338, 13.746], [3.73, 6.478, 6.499], [7.495, 7.1, 5.473], [5.128, 1.078, 9.228], [7.357, 3.101, 6.113], [7.918, 7.1, 18.543], [7.463, 2.152, 19.54], [7.372, 7.473, 23.18], [1.2, 3.928, 19.479], [10.205, 9.188, 19.969], [8.52, 2.223, 23.608], [5.504, 4.128, 14.832], [8.846, 3.974, 21.795], [4.924, 2.32, 19.783], [10.427, 7.488, 18.005], [3.27, 5.719, 23.605], [0.872, 3.97, 21.602], [0.833, 9.222, 23.56], [3.561, 2.056, 18.039], [1.034, 0.474, 19.487], [8.521, 9.221, 23.608], [6.238, 3.875, 19.473], [6.121, 3.975, 21.595], [3.615, 9.27, 18.273], [6.854, 4.452, 16.13], [1.193, 7.46, 19.543], [7.372, 3.973, 23.181], [3.276, 9.226, 23.604], [6.08, 9.224, 23.549], [4.712, 9.225, 22.074], [2.339, 5.67, 19.714], [9.964, 9.224, 22.086], [3.275, 2.224, 23.604], [7.858, 4.393, 18.435], [3.591, 3.973, 21.787], [10.2, 2.242, 19.958], [3.605, 1.911, 15.912], [2.207, 9.286, 19.796], [3.596, 7.474, 21.795], [5.787, 0.702, 11.711], [4.711, 2.225, 22.074], [7.375, 0.472, 23.181], [0.831, 2.225, 23.562], [9.963, 2.224, 22.087], [2.125, 3.972, 23.185], [6.339, 0.455, 19.392], [3.714, 9.326, 16.246], [8.844, 7.476, 21.79], [6.075, 5.724, 23.552], [2.125, 7.473, 23.185], [6.122, 7.472, 21.593], [0.874, 7.476, 21.601], [5.199, 5.725, 19.852], [3.595, 0.476, 21.788], [2.729, 3.951, 17.927], [4.952, 9.234, 19.92], [2.13, 0.473, 23.186], [2.234, 2.169, 19.664], [6.245, 7.586, 19.471], [10.387, 3.832, 17.923], [10.088, 0.455, 18.046], [4.958, 0.491, 17.976], [0.827, 5.728, 23.553], [8.737, 7.529, 14.133], [8.518, 5.726, 23.604], [4.709, 5.723, 22.076], [3.693, 5.762, 18.133], [6.079, 2.226, 23.548], [7.458, 9.272, 19.704], [10.268, 5.659, 19.903], [9.349, 5.716, 17.962], [7.64, 0.256, 17.69], [8.848, 0.473, 21.795], [0.874, 0.472, 21.605], [6.123, 0.472, 21.595], [8.963, 9.111, 18.338], [9.959, 5.726, 22.08], [10.271, 9.029, 14.632], [2.61, 7.504, 18.106], [8.852, 8.486, 16.359], [8.885, 5.252, 16.043], [8.43, 1.093, 11.848], [8.969, 2.256, 18.172], [3.548, 3.486, 14.521], [7.772, 2.575, 16.413], [6.674, 9.088, 15.211], [1.419, 10.066, 14.79], [0.917, 7.151, 14.921], [3.786, 8.181, 12.063], [5.369, 4.269, 17.647], [7.457, 0.597, 15.552], [4.789, 7.773, 15.352], [9.854, 5.606, 14.073], [3.357, 6.106, 16.112], [3.242, 10.628, 14.8], [4.397, 9.33, 10.449], [9.172, 10.711, 14.895], [6.692, 6.605, 15.711], [5.091, 7.578, 17.84]]}, "notes_on_the_results": {"known_limit": "Where our DFT code holds a lanthanide's 4f shell in the core, it uses pslibrary's PAW files with an added f projector. That projector was set by agreement with VASP, so a repeat in VASP isn't wholly independent. "}, "run_times": ["melt and quench of 2 cells with the learned potential PET-MAD, 64 runs (166 atoms): 2,627 to 6,850 s each on 4 vCPUs (AMD EPYC, Intel Xeon).", "r²SCAN relaxation in our DFT code, 128 runs (166 atoms): 137 to 1,995 s each on 16 vCPUs (AMD EPYC, Intel Xeon).", "HSE06 single point in our DFT code, 4 runs (166 atoms): 693 to 1,357 s each on 16 vCPUs (AMD EPYC, Intel Xeon)."]}